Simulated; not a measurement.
{"material": "amorphous Si₅₇H₁₇C₁₅N₁₁ at 2.375 g/cm³", "family": "covalent amorphous films", "design": {"base": "Si", "second": "N", "second_percent": 11, "third": "H", "third_percent": 17, "fourth": "C", "fourth_percent": 15, "packing": 98}, "nominal_atomic_percent": {"C": 15.0, "H": 17.0, "N": 11.0, "Si": 57.0}, "method": "One cell of this glass, which learned potentials quenched from the melt and DFT then relaxed. One cell's values scatter about the glass's. Springs hindered gas molecules from forming while it was hot, and where there is Si they also hinder any O from bonding to C or H. The density is an input. So fast a quench leaves far more dangling bonds than a real film has, and the composition may really crystallise or unmix. VASP then calculated the cells in r²SCAN+rVV10 at one k-point, without spin. A cell counts as relaxed if no force is over 0.15 eV/Å. A learned potential proposes how the ions follow a strain or a field, and directions in which it slides are pinned. That can leave one cell's modulus a fifth too high. The moduli are Voigt's averages, an upper bound. Neighbours are counted within 0.4 Å of the sum of their covalent radii but not across four-membered rings, and their means are over the atoms other than hydrogen. The mean bond length averages each kind of bond's median, and leaves out bonds to hydrogen. The formation energy is from the elements' crystals and molecules, whose runs had their own cutoff and k-meshes, with no correction. The electrons' responses are plain r²SCAN's. The spectrum is of independent electrons on a finer mesh, with the empty bands raised by HSE06's shift. The index is at 633 nm, from ε∞ in a finite field, with that spectrum's dispersion. A defect's absorption can pull a cell's index below √ε∞.", "check_against_measurements": {"summary": "Against measurements on deposited films, at their measured densities, this method's mean error, and its root-mean-square error in a change, were: Young's modulus 15% high and 31% (9 cases, and 4 with no value); index 31% high and 76% (10 cases, and 7 with no value); dielectric constant κ 4% low and 23% (13 cases, and 1 with no value). Over amorphous materials of all sorts, they were 1% high and 2% for 50 bond lengths, and 1% high and 13% for 53 coordination numbers. The index did no better than predicting no change. No formation energy or thermal conductivity was compared.", "properties": {"Young's modulus": {"bar": "missed, with an error in a change of 31%, against a bar of 22% and 143% for predicting no change", "least_change_taken_as_resolved": "37%"}, "dielectric constant κ": {"bar": "missed, with an error in a change of 23%, against a bar of 15% and 40% for predicting no change", "least_change_taken_as_resolved": "27%"}, "mean bond length": {"bar": "missed, with an error in a change of 2.7% among films, against a bar of 2% and 22% for predicting no change", "least_change_taken_as_resolved": "4%"}, "mean coordination number": {"bar": "missed, with an error in a change of 13% (15% among films), against a bar of 10% and 69% for predicting no change", "least_change_taken_as_resolved": "17%"}}, "failed": {"refractive index": "an error in a change of 76%, against a bar of 3.5% and 18% for predicting no change"}}, "atoms_in_the_cell": {"C": 17, "H": 19, "N": 13, "Si": 65}, "density_g_per_cm3": 2.375, "youngs_modulus_gpa": 127.279, "mean_coordination": 3.821, "mean_bond_length_angstrom": 2.051, "formation_energy_ev_per_atom": -0.02, "pressure_gpa": -0.17, "bulk_modulus_gpa": 75.299, "shear_modulus_gpa": 52.237, "failures": [], "structure_from_the_learned_potential": {"cubic_cell_side_angstrom": 11.597, "positions_angstrom": {"C": [[9.929, 5.407, 7.631], [0.321, 1.54, 0.53], [1.99, 5.064, 3.528], [11.049, 10.64, 2.526], [9.719, 3.508, 0.722], [0.855, 8.019, 2.918], [7.27, 6.778, 8.655], [11.496, 9.59, 5.621], [0.082, 7.309, 10.021], [11.421, 4.332, 9.934], [2.228, 1.841, 4.429], [11.193, 6.535, 5.118], [5.53, 7.751, 2.063], [6.608, 9.447, 5.281], [11.036, 0.859, 5.055], [1.529, 11.54, 7.017], [0.388, 5.753, 0.898]], "H": [[6.611, 4.803, 10.552], [7.345, 10.663, 10.811], [1.419, 2.525, 8.772], [1.169, 9.173, 8.222], [8.02, 6.651, 6.166], [2.247, 7.3, 5.074], [3.965, 2.338, 2.419], [3.0, 5.486, 6.106], [8.659, 0.846, 8.394], [6.707, 6.053, 4.014], [8.127, 3.33, 7.071], [9.268, 10.636, 0.5], [5.661, 3.739, 1.73], [0.68, 0.232, 7.65], [2.94, 3.724, 6.119], [8.668, 5.42, 4.602], [5.294, 5.155, 6.618], [5.825, 5.449, 0.768], [9.868, 2.401, 6.832]], "N": [[8.165, 9.306, 2.431], [9.077, 8.766, 10.158], [10.479, 8.379, 0.856], [9.765, 6.372, 2.5], [9.028, 10.875, 4.517], [9.585, 1.554, 2.656], [9.194, 8.123, 4.648], [9.377, 6.11, 11.349], [0.101, 3.71, 5.577], [0.191, 3.357, 2.772], [9.73, 8.177, 7.426], [1.811, 10.808, 4.179], [0.926, 5.783, 7.539]], "Si": [[4.29, 0.828, 9.587], [3.047, 0.829, 7.593], [3.606, 4.676, 9.191], [3.818, 10.564, 10.921], [10.388, 2.543, 5.469], [1.231, 6.692, 4.179], [7.452, 9.165, 10.722], [8.653, 6.777, 7.484], [8.474, 6.216, 1.292], [11.341, 5.238, 6.367], [6.56, 2.025, 4.161], [10.781, 2.427, 1.723], [1.626, 10.047, 11.487], [10.064, 7.643, 10.958], [6.693, 2.332, 0.524], [6.803, 9.983, 7.035], [4.371, 2.719, 10.992], [3.389, 2.338, 5.854], [1.426, 6.8, 11.346], [1.463, 9.721, 6.707], [8.862, 3.988, 8.185], [10.852, 0.835, 10.634], [9.693, 9.744, 1.585], [1.554, 3.587, 9.822], [6.381, 8.342, 8.819], [0.518, 9.683, 3.774], [0.391, 9.124, 9.617], [2.634, 6.074, 7.409], [5.447, 6.814, 3.754], [1.177, 3.448, 4.203], [1.248, 4.443, 1.872], [5.436, 4.118, 7.69], [10.616, 4.878, 11.515], [1.964, 2.674, 0.312], [11.169, 7.156, 1.876], [9.836, 9.378, 8.74], [10.45, 8.139, 5.84], [5.652, 2.1, 6.338], [9.569, 6.504, 4.168], [6.389, 0.665, 2.168], [4.681, 6.351, 1.098], [4.97, 3.283, 2.973], [2.127, 8.354, 1.517], [11.376, 5.827, 8.834], [10.156, 11.029, 5.853], [10.422, 2.811, 9.38], [4.134, 8.62, 9.395], [4.976, 8.674, 5.058], [4.218, 8.992, 2.622], [8.947, 2.194, 11.191], [3.426, 8.391, 7.028], [5.306, 0.137, 7.57], [8.79, 11.113, 7.727], [10.11, 0.221, 3.553], [3.804, 5.283, 3.124], [2.476, 0.412, 3.029], [0.755, 11.561, 1.423], [8.125, 9.424, 4.2], [7.034, 5.07, 9.148], [7.204, 8.236, 1.394], [4.392, 11.138, 1.734], [3.626, 6.593, 10.572], [8.161, 3.932, 1.664], [1.214, 0.503, 5.245], [8.733, 2.776, 3.674]]}}, "structure_relaxed_by_dft": {"cubic_cell_side_angstrom": 11.597, "positions_angstrom": {"C": [[9.9, 5.363, 7.649], [0.327, 1.56, 0.536], [1.974, 5.053, 3.531], [11.033, 10.631, 2.496], [9.689, 3.507, 0.703], [0.83, 8.012, 2.92], [7.261, 6.758, 8.665], [11.468, 9.579, 5.614], [0.08, 7.298, 10.009], [11.452, 4.314, 9.927], [2.248, 1.832, 4.37], [11.163, 6.512, 5.114], [5.522, 7.683, 2.078], [6.575, 9.486, 5.259], [11.019, 0.856, 5.029], [1.508, 11.538, 7.005], [0.382, 5.748, 0.897]], "H": [[6.531, 4.76, 10.573], [7.344, 10.691, 10.846], [1.467, 2.508, 8.843], [1.28, 9.126, 8.254], [7.984, 6.647, 6.165], [2.208, 7.297, 5.098], [4.723, 2.364, 2.188], [3.015, 5.505, 6.031], [8.626, 0.849, 8.326], [6.707, 5.986, 4.089], [8.115, 3.208, 7.187], [9.241, 10.621, 0.468], [6.21, 4.24, 2.421], [0.656, 0.243, 7.638], [2.878, 3.699, 6.138], [8.636, 5.407, 4.61], [5.366, 5.181, 6.549], [5.763, 5.337, 0.717], [9.769, 2.403, 6.755]], "N": [[8.138, 9.299, 2.409], [9.077, 8.762, 10.143], [10.468, 8.365, 0.845], [9.751, 6.349, 2.491], [9.02, 10.861, 4.49], [9.564, 1.529, 2.618], [9.173, 8.111, 4.632], [9.379, 6.099, 11.332], [0.096, 3.681, 5.572], [0.159, 3.36, 2.771], [9.71, 8.16, 7.414], [1.79, 10.778, 4.179], [0.918, 5.772, 7.511]], "Si": [[4.215, 0.88, 9.582], [3.066, 0.785, 7.56], [3.59, 4.725, 9.139], [3.747, 10.585, 10.87], [10.369, 2.541, 5.432], [1.198, 6.689, 4.187], [7.461, 9.2, 10.721], [8.642, 6.752, 7.482], [8.475, 6.197, 1.27], [11.316, 5.209, 6.365], [6.672, 1.957, 4.355], [10.76, 2.436, 1.708], [1.566, 10.047, 11.462], [10.058, 7.632, 10.943], [6.719, 2.434, 0.377], [6.796, 9.967, 7.031], [4.372, 2.783, 10.982], [3.386, 2.336, 5.845], [1.409, 6.796, 11.341], [1.453, 9.731, 6.638], [8.856, 3.922, 8.264], [10.866, 0.857, 10.637], [9.672, 9.734, 1.559], [1.612, 3.616, 9.853], [6.396, 8.351, 8.843], [0.473, 9.666, 3.761], [0.398, 9.104, 9.561], [2.627, 6.066, 7.347], [5.453, 6.756, 3.81], [1.166, 3.436, 4.19], [1.224, 4.445, 1.875], [5.465, 4.18, 7.666], [10.62, 4.863, 11.495], [2.006, 2.698, 0.359], [11.151, 7.147, 1.871], [9.838, 9.357, 8.712], [10.428, 8.121, 5.826], [5.625, 2.096, 6.442], [9.545, 6.485, 4.157], [5.932, 1.127, 2.211], [4.671, 6.283, 1.087], [5.248, 3.471, 3.28], [2.105, 8.37, 1.514], [11.38, 5.81, 8.826], [10.145, 11.019, 5.83], [10.536, 2.77, 9.3], [4.137, 8.603, 9.399], [4.956, 8.649, 5.061], [4.218, 8.957, 2.656], [8.956, 2.215, 11.135], [3.392, 8.387, 7.032], [5.32, 0.111, 7.648], [8.784, 11.099, 7.706], [10.101, 0.207, 3.522], [3.769, 5.243, 3.099], [2.449, 0.359, 2.996], [0.729, 11.56, 1.397], [8.099, 9.415, 4.182], [7.027, 5.073, 9.205], [7.195, 8.207, 1.378], [4.324, 11.088, 1.694], [3.604, 6.585, 10.576], [8.104, 3.936, 1.653], [1.2, 0.51, 5.221], [8.744, 2.763, 3.638]]}}, "run_times": ["melt and quenches on learned NEPs in LAMMPS, and an anneal on PET-MAD-S 1.6, 6 runs (114 to 116 atoms): 5,305 to 7,569 s each on 4 vCPUs (AMD EPYC).", "r²SCAN+rVV10 relaxation in VASP, 4 runs (114 atoms): 320 to 783 s each on 16 vCPUs (AMD EPYC, Intel Xeon).", "r²SCAN response to a field in VASP, 3 runs (114 atoms): 1,252 to 2,018 s each on 16 vCPUs (AMD EPYC).", "r²SCAN+rVV10 force constants in VASP, 3 runs (114 atoms): 617 to 1,367 s each on 16 vCPUs (AMD EPYC, Intel Xeon).", "r²SCAN+rVV10 elastic constants in VASP, 4 runs (114 atoms): 878 to 1,702 s each on 16 vCPUs (AMD EPYC, Intel Xeon).", "HSE06 levels in VASP, 3 runs (114 atoms): 95 to 151 s each on 16 vCPUs (AMD EPYC, Intel Xeon).", "r²SCAN optical spectrum in VASP, 3 runs (114 atoms): 456 to 468 s each on 16 vCPUs (AMD EPYC, Intel Xeon)."]}